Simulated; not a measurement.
{"formula": "C22H12N6NiS4", "space_group": "P-1", "property": "Bader charges", "method": {"name": "r²SCAN+rVV10, with Bader's analysis of the density", "program": "our DFT code", "known_error": "In our tests on over 100 crystals, our DFT code's and VASP's mean charges of an element differed by 0.01 e in the median, and by about 0.3 e at most, in perchlorates, where our DFT code's match a calculation with all the electrons."}, "notes": ["Sites are numbered by element in the order of the structure's list, and are given only where an element's atoms differ by 0.05 e or more.", "A Bader charge is not an oxidation state: in a salt it's usually smaller, and in an alloy it also counts how the atoms share the space.", "Our own script averages the atoms' charges, and gives any maximum of the density on a bond between two like atoms of a non-metal or metalloid to those atoms.", "The remaining notes are on the crystal's structure and ground state.", "r²SCAN+rVV10 can choose the wrong magnetic order, or give one to a crystal that really has none."], "caution": "The crystal's structure or ground state is in some doubt; see the notes after the results.", "structure": {"cell": {"a": 7.261, "b": 8.066, "c": 10.028, "alpha": 71.97, "beta": 81.95, "gamma": 71.64}, "sites": [["Ni", "1a", 0, 0, 0], ["C", "2i", 0.0076, 0.7162, 0.4366], ["C", "2i", 0.1789, 0.2282, 0.6147], ["C", "2i", 0.1947, 0.2945, 0.7249], ["C", "2i", 0.3007, 0.4025, 0.1492], ["C", "2i", 0.3032, 0.7612, 0.8383], ["C", "2i", 0.3146, 0.0368, 0.4542], ["C", "2i", 0.3403, 0.1136, 0.5574], ["C", "2i", 0.4001, 0.4181, 0.2501], ["C", "2i", 0.4003, 0.6635, 0.7437], ["C", "2i", 0.4097, 0.7762, 0.9389], ["C", "2i", 0.4696, 0.9269, 0.3983], ["N", "2i", 0.1623, 0.6659, 0.4794], ["N", "2i", 0.2039, 0.3484, 0.8179], ["N", "2i", 0.3965, 0.3078, 0.0587], ["H", "2i", 0.1462, 0.4637, 0.1359], ["H", "2i", 0.1698, 0.0642, 0.4202], ["H", "2i", 0.32, 0.3059, -0.0202], ["H", "2i", 0.3232, 0.4945, 0.3226], ["H", "2i", 0.3202, 0.6518, 0.6653], ["H", "2i", 0.4463, 0.867, 0.3213], ["S", "2i", 0.0554, 0.864, 0.8396], ["S", "2i", 0.2976, 0.8927, 0.0584]], "relaxed_in": "r²SCAN+rVV10", "starting_structure": "a measured one from the Crystallography Open Database"}, "values": {"mean_charges_e": {"Ni": 0.63, "C": 0.24, "N": -1.32, "H": 0.18, "S": -0.06}, "charges_of_unlike_sites_e": {"C1": 0.92, "C2": 0.23, "C3": 0.94, "C4": 0.46, "C5": -0.16, "C6": -0.02, "C7": 0.03, "C8": 0.02, "C9": 0.0, "C10": 0.28, "C11": -0.01, "N1": -1.28, "N2": -1.33, "N3": -1.36, "H1": 0.14, "H2": 0.08, "H3": 0.53, "H4": 0.12, "H5": 0.15, "H6": 0.08, "S1": -0.11, "S2": -0.01}, "mean_basin_volumes_Å3": {"Ni": 13.3, "C": 9.9, "N": 18.9, "H": 5.6, "S": 27.3}}, "ground_state": {"method": "r²SCAN+rVV10", "program": "our DFT code", "energy_above_hull_meV_per_atom": 278, "magnetic_order": "antiferromagnetic"}, "notes_on_the_results": {"notes": ["The remaining notes are on the crystal's structure and ground state.", "Calculated moments can open a gap as narrow as this crystal's in one that is really a metal, as r²SCAN's do in TaSe₂, though a real gap may also be wider."]}, "run_times": {"this_property": ["Our DFT code, r²SCAN+rVV10 single point with Bader charges (90 atoms, 96 k-points, spin-polarised): 23 min on 16 vCPUs (AMD EPYC)."]}}